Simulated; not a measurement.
{"formula": "Mg2Si2As3P", "space_group": "C2", "property": "self-trapping of a carrier as a small polaron", "of": {"carrier": "electron"}, "method": {"name": "r²SCAN supercell at one k-point, searched from several distortions in PBEsol, with the carrier's self-interaction avoided by taking its energy from an orbital of the distorted, neutral cell and its forces from a run with a twentieth of it", "program": "VASP 6.6.1, with our DFT code for the permittivities", "known_error": "In 34 cases in oxides and halides, of which only three were free holes, it agreed with measurement on whether a carrier traps itself."}, "notes": ["A starting distortion around a single atom was calculated for Si, and for no other element.", "Only a few of the crystal's bonds and sites were distorted, so a trap elsewhere isn't ruled out.", "The remaining notes are on the crystal's structure and ground state.", "The gap in r²SCAN is typically 20 to 30% too narrow, by our tests."], "structure": {"cell": {"a": 12.021, "b": 5.885, "c": 5.848, "beta": 118.53}, "sites": [["Mg", "4c", 0.1212, 0, 0.8647], ["Si", "4c", 0.123, 0.4879, 0.3784], ["As", "2a", 0, 0.7034, 0], ["As", "4c", 0.2501, 0.7409, 0.7149], ["P", "2b", 0, 0.2853, 0.5]], "relaxed_in": "r²SCAN", "starting_structure": "a calculated one from the Open Quantum Materials Database"}, "values": {"trapping_energy_eV": 0.0}, "ground_state": {"method": "r²SCAN", "program": "our DFT code", "energy_above_hull_meV_per_atom": 2, "magnetic_order": "none"}, "notes_on_the_results": {"notes": ["The supercell has 48 atoms, and its images lie 10.7 Å apart. In that cell, at one mean-value k-point, away from Γ, VASP relaxed two starting distortions with PBEsol, in which none bound the electron, and then the likeliest of them with r²SCAN. In r²SCAN, at that k-point, the undistorted cell's lowest empty orbital is 41% on As, 37% on Si and 19% on Mg, counting only what lies within spheres about the atoms, which would miss much of it if it is s-like.", "No self-trapped electron was found. From the likeliest starting structure it spread too far to count as localised in both functionals, even when the forces that it exerts on the atoms were artificially increased. So the trapping energy is given as 0. A large polaron, wider than the cell, isn't ruled out."]}, "run_times": {"this_property": ["Our DFT code, r²SCAN single point (8 atoms, 60 k-points): 12 s on 4 vCPUs (Intel Xeon Platinum 8259CL).", "Our DFT code, r²SCAN DFPT Γ-point phonons, permittivity and Born charges with their ground state (8 atoms, 75 k-points, further k-points of its own for the field's response): 75 s on 4 vCPUs (Intel Xeon 6975P-C).", "pydefect, finite-size charge corrections: 2 s on 4 vCPUs (AMD EPYC)."]}}